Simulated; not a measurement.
{"property": "capture of carriers at a defect's level", "host": "silicon", "formula": "Si", "space_group": "Fd-3m", "defect": "C on a site of Si next to an interstitial Cr", "symbol": "C_Si–Cr_i", "level": "(+1/0)", "method": "Every value is calculated by DFT, and not measured, in our plane-wave PAW DFT code. Each is under its method's name: the screened hybrid HSE06; DD-r²SCAN, which is r²SCAN with a share of 1/ε∞ = 0.089 of unscreened exact exchange; the middle-range hybrid HISS; or plain r²SCAN, whose gap is too narrow. The cell has 216 sites, on r²SCAN's lattice, with a shifted 2×2×2 k-mesh and smooth cutoffs centred on 390 eV (HSE06 and HISS) and 480 eV (r²SCAN). Each charge's start came from a search of many sites, shapes and spins in r²SCAN and HSE06, on an earlier build. HSE06 relaxed those starts. To find two states that a downhill path joins, one charge's structure is then given the other charge and relaxed. Each method relaxed both states at those spins, and followed each along the line through the minima, with closed shells kept unpolarised. Lower electronic states were searched for at both minima's structures, and not at the other points. The points take a looser SCF tolerance than the default, which moved a test's energy by under 0.2 meV. Where the carrier leaves its orbital on the defect, the difference of the two curves is extended as a straight line. Levels have Kumagai and Oba's correction (Phys. Rev. B 89, 195205), and count from that method's own band edges. Cross-sections follow Alkauskas, Yan and Van de Walle (Phys. Rev. B 90, 075202), on each method's anharmonic curves. All take HSE06's electron–phonon coupling with the bands within 26 meV of the edge, uncorrected for the cell's charge, and a point charge's Sommerfeld factor at HSE06's harmonic mean mass. That analysis is by our own code. There is no spin–orbit coupling, dispersion term, vibrational entropy or narrowing of the gap by vibrations.", "lab_check": {"result": "This kind missed most of the marks that were set before it was compared with measurements. Only its levels passed. The figures are HSE06's, mostly for Si, Ge and GaN, and no gate oxide or silicon nitride was checked.", "levels": "Passed in HSE06 and DD-r²SCAN, and missed in the other two. 55 of 57 were found, and missed by 0.13 eV on average (10% of the gap), and by up to 0.67. DD-r²SCAN's missed by 0.13, HISS's by 0.18 and r²SCAN's by 0.28. Differences within a host missed by 0.14 eV, which is 90% of their mean size, though those over 0.2 eV had the right sign in 93% of pairs. The only three in oxides (Ga₂O₃ and ZnO) were all about 0.4 eV too shallow (34 to 71% of their depth). HSE06's gaps of GaN and AlN are 8% too narrow, and the other hybrids' 5 to 16% too wide. Oxides' gaps may be further off.", "relaxation_energies": "Missed. 20 were too large by 0.17 eV on average (53% of the measured mean), as an offset and not a factor, and the other hybrids' were larger still. In GaN about 0.07 eV of that comes from how the measured ones are defined. Changes within a host were good to 28%, and those over 0.1 eV had the right sign in 96% of pairs. Ten phonon energies were 37% too low, largely as they leave out the ions beyond the cell.", "light": "Missed. All 16 energies were too low, by 0.45 eV on average (17%; DD-r²SCAN's missed by 12% and HISS's by 11%) and by up to 1.3 in ZnO, though changes over 0.2 eV within a host all had the right sign. Ten widths in GaN were within 11% on average, but their order was unreliable.", "cross_sections": "Missed badly. 30 of 44 got a value. The 16 that release under three times their relaxation energy were off by a median factor of 10, and by up to 10⁵. The other 14 were off by a median factor of about 6,000, and by up to 10¹⁰ or more, nearly all too low, as were all 7 at attractive centres.", "barriers": "Missed. The cross-sections' own had a value for only 11, which missed by 0.02 eV on average, or as much as their size. Of the 16 classical barriers on the curves, 8 were under 0.1 eV, and the rest were 0.12 to 2.3 eV. So a high barrier or a small cross-section here doesn't show that the real capture is slow."}, "known_error": "A random sample, of 69 levels of 25 defects, was repeated in HSE06 in a cell about twice as large, at one k-point. In gaps over 2 eV the levels moved by 0.3% of the gap on average, the relaxation energies by 1.5% of their mean and the barriers by 5% of theirs. In narrower gaps those were 1.3%, 7% and 27%, the last mostly in a few cases. Cross-sections typically moved under twofold, but at worst by over 10⁵ (in Ge). By the later, fuller set of those repeats, about one in nine distances between the minima, and one in seven Huang–Rhys factors, moved by 10% or more. Searching 26 crossings in all coordinates changed their barriers by about 20% of their mean, and lowered 5 by over 0.1 eV. In a small cell, VASP's HSE06 repeated 172 sums of the two relaxation energies to 0.3% of their mean in the wider gaps, and to 0.5% in the narrower. In one more it ended in another electronic state, and was 55% higher. A barrier that rests on an extended curve is rough. Searching 61 defects again, with three times the random moves, found a lower state at 7 of their 183 stable charges (4%).", "definitions": "Q is the mass-weighted distance along the straight line from the higher charge's minimum (x = 0) to the lower's (x = 1). A charge's relaxation energy is its energy at the other's structure above its own minimum. Its phonon energy is from the cell's curvature along Q about that minimum, and its Huang–Rhys factor counts the phonons in its relaxation. A barrier on the curves is the least classical energy at which the two states meet, with the carrier at its band's edge. Tunnelling or a crossing off the line can make a real activation energy far lower, and a repulsive centre's field adds to it. Marcus's is (released − λ)²/4λ, for the mean relaxation energy λ, where the two are within twofold. A capture is inverted if it releases more than the final charge's relaxation energy. Light's energies are vertical ones, between the level and that band's edge. They're given where they lie in the gap and both charges keep the carrier on the defect, and don't show that it glows. A width is at half height, for a Gaussian. It takes one vibration along the line for all those in the cell, and so is narrower than they would give wherever soft and stiff ones both take part. A cross-section is for direct capture by many phonons alone, into one final structure, and is the coefficient over √(3kT/m), with the density-of-states mass. It leaves out capture through excited or hydrogen-like states, other vibrations, Auger capture and light, so a real one can be far larger. The carrier is taken to be in its band, though many oxides trap holes by themselves. A host's atom between the sites, with an empty site beside it, has sometimes just swung aside by about 1 Å, with its bonds whole. A small v is a vacancy.", "notes_with_values_in_HSE06_unless_they_name_another_method": ["Some of these results are doubtful; see the notes after them."], "band_gap_eV": {"HSE06": 1.14, "HISS": 1.42, "r²SCAN": 0.77}, "level_above_valence_band_eV": {"HSE06": 1.04, "HISS": 1.4, "r²SCAN": 0.58}, "distance_between_the_minima_u½Å": {"HSE06": 1.1, "HISS": 0.8, "r²SCAN": 1.11}, "longest_move_of_an_atom_Å": {"HSE06": 0.1, "HISS": 0.07, "r²SCAN": 0.1}, "states": [{"charge": 1, "net_spin_μB": 5, "structure_in_HSE06": "One C lies on a 4-fold site of Si, with 4 Si at 2.00 to 2.02 Å. One Cr lies between the sites, with 9 Si at 2.42 to 2.69 Å and 1 C at 3.01 Å. Those two atoms are 3.01 Å apart.", "relaxation_energy_eV": {"HSE06": 0.09, "HISS": 0.05, "r²SCAN": 0.1}, "phonon_energy_meV": {"HSE06": 25, "HISS": 26, "r²SCAN": 25}, "Huang_Rhys_factor": {"HSE06": 3.8, "HISS": 2.0, "r²SCAN": 3.9}}, {"charge": 0, "net_spin_μB": 4, "structure_in_HSE06": "One C lies on a 4-fold site of Si, with 4 Si at 1.98 to 2.03 Å. One Cr lies between the sites, with 9 Si at 2.42 to 2.67 Å and 1 C at 2.96 Å. Those two atoms are 2.96 Å apart.", "relaxation_energy_eV": {"HSE06": 0.06, "HISS": 0.03, "r²SCAN": 0.08}, "phonon_energy_meV": {"HSE06": 22, "HISS": 21, "r²SCAN": 25}, "Huang_Rhys_factor": {"HSE06": 2.8, "HISS": 1.5, "r²SCAN": 3.2}}], "electron_capture": {"reaction": "C_Si–Cr_i(+1) + e⁻ → C_Si–Cr_i(0)", "centre": "attractive", "energy_released_eV": {"HSE06": 0.1, "HISS": 0.03, "r²SCAN": 0.19}, "barrier_rests_on_an_extended_curve_in": "HSE06 and r²SCAN", "barrier_on_the_curves_eV": {"HSE06": 0.01, "HISS": 0.0, "r²SCAN": 0.05}, "Marcus's_barrier_eV": {"HSE06": 0.0, "HISS": 0.0, "r²SCAN": 0.03}, "emitted_light_eV": {"r²SCAN": 0.11}, "absorbed_light_that_frees_the_carrier_eV": {"HSE06": 0.2, "HISS": 0.08, "r²SCAN": 0.29}, "no_cross_section": "The coupling's run didn't finish."}, "hole_capture": {"reaction": "C_Si–Cr_i(0) + h⁺ → C_Si–Cr_i(+1)", "centre": "neutral", "energy_released_eV": {"HSE06": 1.04, "HISS": 1.4, "r²SCAN": 0.58}, "barrier_rests_on_an_extended_curve_in": "HSE06 and HISS", "barrier_on_the_curves_eV": {"HSE06": 1.7, "HISS": "over 2.5", "r²SCAN": 0.53}, "Marcus's_barrier_eV": {"HSE06": "over 2.5", "HISS": "over 2.5", "r²SCAN": 0.68}, "emitted_light_eV": {"HSE06": 0.94, "HISS": 1.34, "r²SCAN": 0.48}, "its_width_at_0_K_eV": {"HSE06": 0.13, "HISS": 0.1, "r²SCAN": 0.13}, "absorbed_light_that_frees_the_carrier_eV": {"HSE06": 1.1, "r²SCAN": 0.66}, "no_cross_section": "The coupling's run didn't finish."}, "agreement_between_methods": {"the_level_lies": {"in the gap's upper half": "HSE06, HISS and r²SCAN"}, "the_lower_barrier_on_the_curves_is": {"the electron's": "HSE06, HISS and r²SCAN"}, "the_electron's_capture_is": {"inverted": "HSE06 and r²SCAN", "not inverted": "HISS"}, "the_hole's_capture_is": {"inverted": "HSE06, HISS and r²SCAN"}, "range_of_λ_among_the_hybrids_as_percent_of_its_mean": 62}, "atoms_in_HSE06": {"orbital_that_takes_the_carrier": "By Löwdin's projections at x = 0.5 and one k-point, which can make like atoms differ, it has 19% on Cr1 (mostly d), and 15% on the half of the atoms that is furthest from the defect.", "bonds_and_near_distances_that_change_most_Å_from_+1_to_0": ["Si4–Cr1 2.493 → 2.417", "Si3–Cr1 2.493 → 2.417", "Si7–Cr1 2.595 → 2.633", "Si5–Si7 2.460 → 2.422", "Si7–Si6 2.460 → 2.422", "Si5–Cr1 2.418 → 2.449"], "columns": "atom | place at x = 0, in Å from the defect's middle | move to x = 1, in Å | moments at x = 0 and 1, in μB", "nearest_atoms": ["Cr1 | 0.00 0.00 1.50 | 0.00 0.00 -0.10 | 3.64 3.34", "C1 | 0.00 0.00 -1.50 | 0.00 0.00 -0.05 | 0.06 0.05", "Si1 | -1.17 -1.17 -2.62 | 0.00 0.00 -0.01 | 0.01 0.01", "Si2 | 1.17 1.17 -2.62 | 0.00 0.00 -0.01 | 0.01 0.01", "Si3 | 1.18 -1.18 -0.35 | -0.01 0.01 -0.01 | 0.09 0.08", "Si4 | -1.18 1.18 -0.35 | 0.01 -0.01 -0.01 | 0.09 0.08", "Si5 | -1.46 -1.46 2.76 | 0.01 0.01 -0.02 | 0.13 0.10", "Si6 | 1.46 1.46 2.76 | -0.01 -0.01 -0.02 | 0.13 0.10", "Si7 | 0.00 0.00 4.10 | 0.00 0.00 -0.06 | 0.09 0.06", "Si8 | -0.03 -2.68 1.25 | 0.01 0.01 0.02 | 0.08 0.04", "Si9 | -2.68 -0.03 1.25 | 0.01 0.01 0.02 | 0.08 0.04", "Si10 | 2.68 0.03 1.25 | -0.01 -0.01 0.02 | 0.08 0.04", "Si11 | 0.03 2.68 1.25 | -0.01 -0.01 0.02 | 0.08 0.04"]}, "curves_in_HSE06": {"columns": "x | Q in u½Å | the cell's energy in eV above its own minimum, of C_Si–Cr_i(+1) | of C_Si–Cr_i(0). Brackets mark a point that the curve leaves out, as one charge's electrons are changing their state there or before it, and a dash one that wasn't obtained.", "points": ["-5.78 | -6.38 | 2.589 | –", "-4.16 | -4.59 | 1.387 | –", "-2.65 | -2.92 | 0.584 | –", "-1.23 | -1.36 | 0.132 | (0.256)", "0.00 | 0.00 | 0.000 | 0.063", "0.25 | 0.28 | 0.006 | 0.037", "0.50 | 0.55 | 0.023 | 0.017", "0.75 | 0.83 | 0.053 | 0.004", "1.00 | 1.10 | 0.094 | 0.000", "2.41 | 2.66 | 0.583 | 0.174", "3.56 | 3.93 | 1.330 | 0.635", "4.67 | 5.15 | 2.393 | 1.425", "5.79 | 6.39 | (3.826) | 2.621"]}, "host_crystal": {"primitive_cell_Å": ["0.0000 2.7221 -2.7221", "-2.7221 -2.7221 0.0000", "0.0000 2.7221 2.7221"], "supercell_matrix": [[-3, -6, -3], [-3, 0, 3], [-3, 0, -3]], "nearest_image_Å": 16.3, "means_over_directions_in_HSE06": {"optical_permittivity": 11.22, "static_permittivity": 11.2}, "masses_of_one_band_and_valley_in_HSE06": {"electron": {"density_of_states": 0.32, "harmonic_mean": 0.26}, "hole": {"density_of_states": 0.57, "harmonic_mean": 0.22}}}, "notes_on_the_results": {"notes_with_values_in_HSE06_unless_they_name_another_method": ["This C_Si–Cr_i(0) lies 0.44 eV above the lowest that was found at that charge, and so is metastable. The level between the two charges' lowest states is at 0.59 eV from the valence band's edge.", "In the search for starts this pair at +1 lay above its separated parts at every Fermi level, so there it isn't bound, and would last only while they can't move.", "In HSE06 and HISS the search for lower states of C_Si–Cr_i(+1) didn't finish.", "In DD-r²SCAN the calculation didn't finish.", "In HISS the search for lower states of C_Si–Cr_i(0) didn't finish."]}, "run_times": ["HSE06 relaxation and search for lower electronic states in our DFT code, in which at least one calculation stopped for want of memory (217 atoms): 1,382 s on 32 vCPUs (AMD EPYC).", "HSE06 relaxation and search for lower electronic states in our DFT code, 2 runs (217 atoms): 1,293 to 5,279 s each on 32 vCPUs (Intel Xeon).", "HSE06 relaxation and search for lower electronic states in our DFT code (217 atoms): 99 s on one H100.", "HSE06 in our DFT code: both charges' relaxations, the points of both curves, and the searches for lower electronic states, in which at least one calculation stopped for want of memory (217 atoms): 16,433 s on 32 vCPUs (AMD EPYC).", "HSE06 relaxation of the perfect supercell, and band edges in the primitive cell, in our DFT code (216 atoms): 16 s on one H200.", "HISS in our DFT code: both charges' relaxations, the points of both curves, and the searches for lower electronic states, in which at least one calculation stopped for want of memory (217 atoms): 12,182 s on 32 vCPUs (AMD EPYC).", "HISS relaxation of the perfect supercell, and band edges in the primitive cell, in our DFT code (216 atoms): 29 s on one H200.", "r²SCAN in our DFT code: both charges' relaxations, the points of both curves, and the searches for lower electronic states (217 atoms): 6,079 s on 32 vCPUs (Intel Xeon).", "r²SCAN relaxation of the perfect supercell, and band edges in the primitive cell, in our DFT code (216 atoms): 62 s on 32 vCPUs (AMD EPYC)."]}